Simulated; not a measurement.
{"formula": "La4Sb2AsSe", "space_group": "P2/m", "property": "optical response and colour of a metal", "method": {"name": "r²SCAN+rVV10", "program": "dft", "known_error": "In our tests on 21 metals, its reflectance near 633 nm missed the measured one by 4 percentage points in the median, but by 19 to 28 in copper, TiN and AuAl₂, and in an earlier test by 38 in VN."}, "notes": ["The spectrum is that of independent particles, without local fields or spin–orbit coupling. The free electrons' damping isn't calculated, but taken as 0.1 eV. The transitions between bands are smeared by 0.1 eV, and their lifetimes, which would smooth peaks and dips, are left out.", "A reflectance is a flat surface's at normal incidence, and the colour is that of its mirror reflection in daylight. They and ε are means over polarisations. The film is free-standing and has that mean ε, and the sunlight is AM1.5G. The sphere is far smaller than the wavelength, and a value for a range is a mean over photon energy.", "r²SCAN+rVV10 misplaces the f levels of La, so the transitions from or to them are unreliable.", "The lowest plasmon is taken as the first energy at which ε₁ rises through zero with an ε₂ under 2, or under 5 if that zero is sharp. The strongest peak of energy loss can lie far higher."], "structure": {"cell": {"a": 7.748, "b": 4.478, "c": 7.75, "beta": 109.38}, "sites": [["La", "2m", 0.2422, 0, 0.7372], ["La", "2n", 0.2491, 0.5, 0.26], ["Sb", "1a", 0, 0, 0], ["Sb", "1e", 0.5, 0.5, 0], ["As", "1f", 0, 0.5, 0.5], ["Se", "1g", 0.5, 0, 0.5]], "relaxed_in": "r²SCAN+rVV10", "starting_structure": "a calculated one from the Alexandria database"}, "values": {"unscreened_plasma_energy_of_free_electrons_eV": 3.13, "polarisation_of_plasmon_and_onset": "none, as they are those of the mean ε", "lowest_plasmon_eV": 0.91, "interband_onset_eV": null, "width_of_clear_window_above_plasmon_eV": 0.24, "reflectance_percent": {"450 nm": 34, "550 nm": 32, "633 nm": 33, "650 nm": 33}, "permittivity_at_633_nm": {"ε1": 8.6, "ε2": 7.8}, "interband_ε2": {"0.5 eV": 1.2, "0.75 eV": 0.46, "1 eV": 0.45, "1.25 eV": 1.8, "1.5 eV": 4.6, "2 eV": 7.7, "3 eV": 9.0, "5 eV": 7.9}, "colour_CIELAB": {"L*": 64, "a*": 0, "b*": -3, "C*": 3}, "sunlight_absorbed_by_an_opaque_piece_percent": 65, "daylight_through_a_10_nm_film_percent": 46, "width_of_hyperbolic_range_eV": 0.0, "absorption_of_a_small_sphere_in_water_um2_per_um3": {"400 to 700 nm": 11, "700 to 1350 nm": 3.7}, "mean_interband_ε2_from_800_to_2500_nm": 1.5}, "ground_state": {"method": "r²SCAN+rVV10", "program": "dft", "energy_above_hull_meV_per_atom": 17, "magnetic_order": "none"}, "notes_on_the_results": {"notes": ["With the transitions between bands, the lowest plasmon lies at 0.91 eV, where the mean ε₁ rises through zero and ε₂, with the free electrons' part, is 1.7.", "Up to 8 eV, the mean ε₂ of the transitions between bands has a local peak of 9.9 at 3.6 eV. It is already over 1 at 0.3 eV, the lowest energy that is looked at, so no onset is given. But it falls under 1 higher up. Counting only energies below 5 eV, it stays there longest from 0.52 eV, and that stretch ends at 1.15 eV. It stays under 1 from the plasmon up to 1.15 eV, which is a clear window of 0.24 eV.", "At 633 nm, depending on the polarisation, the reflectance runs from 31 to 35%, a contrast of 4 points.", "Between 0.5 and 5 eV, a small sphere of it in water absorbs with its most prominent peak at 0.82 eV, where its cross-section for each volume is 39 μm² per μm³ and ε is −3.2 + 2.0i for the polarisation that absorbs most. The sphere's plasmon needs ε₁ near −3.5 and a small ε₂.", "From 5.82 eV to 5.99 eV, ε₁ is negative for one polarisation and positive for another. But to count as hyperbolic it has to be larger in size than ε₂ in both, and no such range is 0.05 eV wide. Within that stretch it comes nearest at 5.97 eV, where ε is −0.11 + 8.3i at 30° from a and 0.20 + 9.2i along b."]}, "run_times": {"this_property": ["r²SCAN+rVV10 single point with independent-particle optics (8 atoms, 240 k-points, 120-point k-mesh for the optics, 171 bands, k·p interpolation between the k-points): 52 s on 16 vCPUs (AMD EPYC)."]}}